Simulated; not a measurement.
{"material": "amorphous SiO₂/largely crystalline HfO₂ with an oxide layer of 75% P and 25% Po", "family": "dipole layers between amorphous silica and largely crystalline hafnia", "design": {"dopant": "P", "codopant": "Po", "share": 25}, "added_cations_1e14_per_cm2": {"P": 5.44, "Po": 1.81}, "method": "Learned potentials made this structure. NEP89 quenched the two films, and PET-MAD relaxed them, and then, with every mass set to 25 u, melted the middle of the stack at 5000 K, held it at 3200 K for 4.5 ps, cooled it to 1400 K in 9 ps and then to 100 K, and relaxed it. r²SCAN at 500 eV (PAW, Γ point, dipole correction) then relaxed it for up to 12 steps, towards 0.12 eV/Å. Atoms tagged 0 stayed where the potentials put them, and those tagged 2 moved as one body. The undoped stacks' and crystalline oxides' values were calculated beforehand in the DFT code, with the same PAW files. A threshold shift is the vacuum step of a blank, which is the same stack with a layer of HfO₂, less this stack's. In trials with P alone, no chain of bonds joined the silica to the hafnia in 3 of 16 cells. The shift of such a cell is that of two separate faces with the oxide between them, and not of a bonded gate stack.", "check_against_measurements": "This method missed its check: for six elements, differences between mean shifts were 0.32 V off, where 0.25 was allowed and predicting no change gives 0.44. That supports a large change's direction, and not its size. The other quantities are unchecked. No measured shift was compared for P. No measured shift was compared for Po.", "limits": "There is no silicon channel, gate metal or fixed charge, and the layer was put at the interface by hand. The potentials have no explicit long-range electrostatics. PET-MAD's energies favour large dipoles more than r²SCAN's do, so it probably exaggerates differences between layers. The slab's free faces can set its gap. The melt's height is fixed by an assumed volume for each oxide, which the added thickness mostly repeats.", "note": "This is one small glass. Its step scatters from glass to glass by 0.6 to 1.2 V, depending on the layer, so only the mean of many is a prediction. A state's shares are as the DFT code divides it among the atoms, and another division would give other shares.", "zero_of_the_shifts": "The blank only adds HfO₂ to HfO₂, which should shift nothing, yet its vacuum step lies 0.26 ± 0.05 V from that of the stack with no layer, for an unknown cause. So the zero of these shifts is unsure by about that much, and those from the blank were mostly more negative than the measured ones.", "threshold_shift_of_all_cells_V": {"mean": -1.216, "standard_error": 0.086, "cells": 121, "mean_from_the_stack_with_no_layer": -0.967}, "r2SCAN": {"vacuum_step_hafnia_less_silica_eV": -0.868, "slab_gap_eV": 2.413, "highest_filled_state_shares": {"Si": 0.0, "O": 0.96, "Hf": 0.04, "P": 0.0, "Po": 0.0}, "lowest_empty_state_shares": {"Si": 0.0, "O": 0.45, "Hf": 0.03, "P": 0.02, "Po": 0.49}, "threshold_shift_V": -1.274, "largest_force_left_eV_per_angstrom": 0.101, "dopants": {"P": {"effective_coordination_number": 3.92, "oxygen_bond_angstrom": 1.535, "share_of_its_oxygens_on_Si": 0.23, "share_of_its_oxygens_on_Hf": 0.55}, "Po": {"effective_coordination_number": 3.19, "oxygen_bond_angstrom": 2.095, "share_of_its_oxygens_on_Si": 0.11, "share_of_its_oxygens_on_Hf": 0.56}}, "Si_O_Si_bridges": 43, "oxygens_on_one_Si": 10, "O_O_bonds": 0}, "structure_from_the_learned_potentials": {"cell_angstrom": [10.5, 10.5, 30.0], "elements": "Si Si O O O Si O Si Si O O Si O O Si O O O O O O Si O O Si Si Si Si O O O Si O O O O Si O Si O O O O O Si O O O Si O O Si O Si O O Si O O O Si O Si O O O O O Si O Si O Hf O Hf O O O O O O O O O Hf Hf Hf Hf O O O O O O O Hf Hf Hf O O O O O Hf Hf O O O O Hf O Hf O O O Hf O Hf Hf O Hf O O Hf O O O O Hf Hf Hf O Hf O O O O O Hf O Hf O O O O O P O O P O O Po O O O P O O P O O O P P O O O O O Po", "tags": "110100111011100001001011010000100110001000000011011111000101111100111011111111111121212121222112112221222221222212122122121212212121112121111222111111111111111111111111111", "positions_angstrom": [[9.174, 6.322, 14.353], [5.788, 7.556, 9.441], [6.332, 1.3, 5.112], [4.091, 4.357, 11.629], [5.314, 8.679, 8.319], [4.929, 1.329, 5.966], [4.756, 1.935, 11.461], [7.985, 3.459, 10.405], [1.877, 9.439, 12.741], [9.841, 3.925, 6.839], [6.605, 4.022, 11.034], [8.875, 1.015, 11.514], [9.511, 3.776, 10.96], [1.359, 10.039, 5.358], [8.41, 9.022, 7.306], [3.289, 8.158, 5.539], [5.456, 6.79, 6.335], [7.456, 2.119, 15.313], [3.045, 9.826, 7.551], [9.927, 9.384, 6.877], [4.531, 6.668, 9.928], [8.284, 3.799, 7.301], [1.642, 3.196, 11.242], [10.349, 1.306, 10.89], [10.483, 0.13, 6.004], [0.064, 7.994, 12.159], [7.74, 1.018, 5.886], [6.879, 6.454, 7.03], [4.402, 2.863, 6.046], [0.426, 1.409, 6.874], [0.2, 9.524, 12.828], [3.821, 6.833, 6.318], [3.861, 0.31, 5.275], [5.86, 3.366, 13.418], [9.7, 6.542, 15.869], [8.003, 7.577, 6.701], [0.567, 2.962, 7.265], [3.082, 6.84, 7.796], [0.272, 2.825, 10.467], [7.867, 2.301, 6.873], [8.279, 9.181, 8.898], [9.19, 0.723, 5.132], [6.716, 6.516, 8.649], [3.444, 5.372, 5.691], [4.472, 10.071, 8.325], [1.948, 3.514, 6.691], [7.829, 1.854, 10.59], [4.301, 10.421, 9.903], [2.856, 9.693, 5.921], [2.908, 2.344, 16.198], [8.477, 4.884, 14.162], [3.482, 5.832, 9.001], [6.715, 8.121, 10.648], [8.141, 0.994, 14.419], [8.104, 3.951, 8.892], [0.556, 2.949, 8.883], [3.469, 4.04, 6.641], [2.592, 9.272, 14.156], [7.447, 10.14, 6.668], [8.822, 1.519, 13.06], [5.362, 3.392, 11.909], [1.687, 8.034, 11.821], [2.523, 4.536, 11.391], [10.211, 6.812, 13.21], [3.98, 4.497, 8.146], [5.157, 0.792, 7.499], [2.312, 5.405, 10.036], [8.31, 10.026, 11.415], [4.144, 0.453, 11.422], [7.414, 4.981, 6.605], [8.218, 8.75, 10.457], [9.492, 7.85, 10.929], [7.693, 2.312, 20.478], [5.941, 5.6, 18.22], [7.228, 6.535, 20.797], [5.059, 10.096, 12.521], [9.462, 3.062, 21.145], [4.191, 10.164, 20.514], [2.419, 8.037, 21.232], [0.514, 9.172, 15.915], [4.028, 7.644, 19.197], [9.212, 7.783, 21.176], [2.353, 9.599, 24.88], [7.498, 7.819, 19.176], [2.351, 2.915, 23.354], [2.475, 8.405, 15.993], [5.851, 8.164, 23.36], [6.86, 4.079, 14.977], [4.101, 6.761, 22.874], [5.852, 9.923, 18.05], [9.353, 9.595, 24.884], [7.601, 9.283, 23.067], [2.351, 1.539, 24.826], [2.038, 0.744, 19.761], [4.108, 1.794, 18.572], [4.103, 0.25, 24.451], [3.943, 1.555, 20.702], [8.949, 9.194, 19.508], [2.352, 6.789, 24.829], [0.602, 9.282, 23.064], [0.604, 6.762, 22.873], [1.526, 7.087, 17.357], [0.601, 4.032, 23.061], [5.852, 2.916, 23.354], [7.603, 0.248, 24.452], [2.349, 4.348, 24.881], [7.6, 6.763, 22.873], [5.992, 6.005, 14.822], [4.1, 1.512, 22.87], [7.602, 5.499, 24.453], [0.604, 1.511, 22.868], [9.352, 2.915, 23.354], [2.628, 9.893, 17.556], [5.853, 4.344, 24.883], [7.859, 4.711, 19.554], [4.101, 5.499, 24.455], [7.603, 1.511, 22.869], [4.046, 6.449, 20.84], [0.602, 5.498, 24.452], [9.352, 6.786, 24.827], [0.653, 7.038, 20.731], [4.102, 4.033, 23.066], [4.298, 7.908, 16.512], [9.352, 8.165, 23.358], [1.11, 3.099, 18.667], [4.105, 9.285, 23.063], [9.352, 1.535, 24.823], [5.047, 3.622, 16.18], [2.353, 8.165, 23.357], [2.681, 9.322, 19.558], [0.603, 0.25, 24.45], [2.446, 2.866, 21.252], [2.0, 1.447, 17.889], [2.207, 5.497, 20.769], [5.851, 9.593, 24.888], [8.244, 0.495, 20.001], [9.352, 4.346, 24.881], [10.47, 5.549, 19.622], [5.625, 7.853, 17.91], [0.238, 0.914, 17.056], [0.835, 3.833, 20.432], [5.853, 1.533, 24.821], [7.602, 4.033, 23.064], [5.849, 6.784, 24.829], [9.162, 0.136, 15.312], [2.873, 4.733, 17.015], [2.112, 5.304, 14.263], [3.291, 4.273, 14.566], [6.913, 7.884, 16.269], [7.007, 4.491, 18.273], [5.816, 2.412, 21.164], [0.503, 8.735, 19.584], [5.559, 1.215, 17.224], [4.878, 0.129, 15.068], [1.943, 5.263, 12.735], [9.134, 9.58, 17.552], [6.607, 7.377, 14.889], [7.717, 4.458, 16.924], [5.634, 8.358, 14.087], [3.523, 3.746, 16.082], [6.687, 2.911, 18.576], [2.629, 0.141, 11.903], [0.883, 4.704, 14.952], [10.06, 10.165, 16.479], [5.592, 9.934, 13.958], [7.072, 10.346, 13.922], [5.642, 5.324, 20.915], [5.811, 7.821, 21.291], [2.434, 6.675, 14.729], [7.935, 7.432, 14.087], [0.525, 5.435, 17.058]]}, "structure_after_r2SCAN": {"cell_angstrom": [10.5, 10.5, 30.0], "elements": "Si Si O O O Si O Si Si O O Si O O Si O O O O O O Si O O Si Si Si Si O O O Si O O O O Si O Si O O O O O Si O O O Si O O Si O Si O O Si O O O Si O Si O O O O O Si O Si O Hf O Hf O O O O O O O O O Hf Hf Hf Hf O O O O O O O Hf Hf Hf O O O O O Hf Hf O O O O Hf O Hf O O O Hf O Hf Hf O Hf O O Hf O O O O Hf Hf Hf O Hf O O O O O Hf O Hf O O O O O P O O P O O Po O O O P O O P O O O P P O O O O O Po", "tags": "110100111011100001001011010000100110001000000011011111000101111100111011111111111121212121222112112221222221222212122122121212212121112121111222111111111111111111111111111", "positions_angstrom": [[9.095, 6.388, 14.354], [5.772, 7.547, 9.436], [6.332, 1.3, 5.112], [4.038, 4.372, 11.589], [5.314, 8.679, 8.319], [4.929, 1.329, 5.966], [4.711, 1.95, 11.442], [7.947, 3.454, 10.391], [1.772, 9.534, 12.666], [9.841, 3.925, 6.839], [6.564, 4.02, 11.006], [8.819, 1.029, 11.473], [9.468, 3.763, 10.964], [1.359, 10.039, 5.358], [8.41, 9.022, 7.306], [3.289, 8.158, 5.539], [5.456, 6.79, 6.335], [7.367, 2.166, 15.291], [3.045, 9.826, 7.551], [9.927, 9.384, 6.877], [4.519, 6.657, 9.925], [8.284, 3.799, 7.301], [1.598, 3.212, 11.243], [10.302, 1.308, 10.866], [10.483, 0.13, 6.004], [-0.005, 8.045, 12.151], [7.74, 1.018, 5.886], [6.879, 6.454, 7.03], [4.402, 2.863, 6.046], [0.426, 1.409, 6.874], [0.1, 9.595, 12.764], [3.821, 6.833, 6.318], [3.861, 0.31, 5.275], [5.797, 3.398, 13.383], [9.566, 6.583, 15.887], [8.003, 7.577, 6.701], [0.567, 2.962, 7.265], [3.082, 6.84, 7.796], [0.236, 2.827, 10.459], [7.867, 2.301, 6.873], [8.279, 9.181, 8.898], [9.19, 0.723, 5.132], [6.716, 6.516, 8.649], [3.444, 5.372, 5.691], [4.472, 10.071, 8.325], [1.948, 3.514, 6.691], [7.782, 1.848, 10.523], [4.261, 10.439, 9.883], [2.856, 9.693, 5.921], [2.832, 2.392, 16.078], [8.402, 4.95, 14.118], [3.47, 5.829, 8.994], [6.681, 8.123, 10.647], [8.006, 1.063, 14.333], [8.104, 3.951, 8.892], [0.556, 2.949, 8.883], [3.469, 4.04, 6.641], [2.465, 9.399, 14.089], [7.447, 10.14, 6.668], [8.716, 1.6, 12.996], [5.308, 3.413, 11.875], [1.61, 8.099, 11.795], [2.47, 4.56, 11.356], [10.16, 6.9, 13.246], [3.98, 4.497, 8.146], [5.157, 0.792, 7.499], [2.266, 5.418, 9.995], [8.257, 10.04, 11.397], [4.048, 0.494, 11.378], [7.414, 4.981, 6.605], [8.175, 8.758, 10.451], [9.432, 7.844, 10.929], [7.412, 2.343, 20.401], [5.741, 5.667, 18.089], [6.926, 6.611, 20.673], [4.881, 10.079, 12.48], [9.185, 3.129, 20.997], [3.895, 10.228, 20.372], [2.119, 8.1, 21.074], [0.326, 9.174, 15.86], [3.776, 7.721, 19.05], [8.93, 7.84, 21.03], [2.041, 9.666, 24.731], [7.244, 7.906, 19.057], [2.039, 2.981, 23.206], [2.319, 8.478, 15.899], [5.538, 8.23, 23.211], [6.792, 4.14, 14.929], [3.789, 6.827, 22.725], [5.647, 10.037, 17.953], [9.04, 9.662, 24.736], [7.289, 9.349, 22.919], [2.038, 1.605, 24.678], [1.757, 0.808, 19.588], [3.889, 1.885, 18.46], [3.791, 0.316, 24.303], [3.654, 1.614, 20.576], [8.688, 9.265, 19.38], [2.039, 6.856, 24.681], [0.289, 9.349, 22.916], [0.292, 6.828, 22.724], [1.445, 7.164, 17.308], [0.289, 4.099, 22.913], [5.539, 2.982, 23.206], [7.29, 0.315, 24.304], [2.037, 4.414, 24.732], [7.288, 6.829, 22.725], [5.915, 6.059, 14.771], [3.788, 1.578, 22.722], [7.29, 5.565, 24.304], [0.292, 1.577, 22.72], [9.04, 2.981, 23.205], [2.452, 10.005, 17.414], [5.541, 4.41, 24.735], [7.611, 4.819, 19.495], [3.789, 5.565, 24.307], [7.291, 1.577, 22.721], [3.749, 6.514, 20.697], [0.29, 5.565, 24.304], [9.04, 6.852, 24.679], [0.364, 7.106, 20.576], [3.79, 4.1, 22.918], [4.167, 8.067, 16.371], [9.04, 8.231, 23.21], [0.88, 3.188, 18.51], [3.792, 9.352, 22.914], [9.039, 1.601, 24.674], [4.96, 3.665, 16.091], [2.041, 8.232, 23.209], [2.408, 9.378, 19.402], [0.29, 0.316, 24.302], [2.132, 2.921, 21.096], [1.795, 1.532, 17.741], [1.89, 5.558, 20.643], [5.539, 9.659, 24.74], [7.982, 0.553, 19.896], [9.04, 4.412, 24.733], [10.256, 5.645, 19.345], [5.411, 7.957, 17.828], [0.068, 0.989, 16.845], [0.56, 3.89, 20.284], [5.54, 1.6, 24.673], [7.29, 4.1, 22.916], [5.537, 6.851, 24.681], [9.001, 0.104, 15.146], [2.785, 4.762, 16.948], [2.006, 5.376, 14.194], [3.203, 4.355, 14.49], [6.788, 7.946, 16.241], [6.806, 4.57, 18.195], [5.509, 2.474, 21.021], [0.228, 8.795, 19.432], [5.325, 1.3, 17.125], [4.759, 0.184, 15.01], [1.879, 5.341, 12.659], [8.922, 9.72, 17.447], [6.522, 7.436, 14.856], [7.588, 4.525, 16.883], [5.56, 8.413, 14.041], [3.436, 3.81, 15.991], [6.491, 2.983, 18.484], [2.51, 0.228, 11.808], [0.785, 4.79, 14.877], [9.877, 10.21, 16.353], [5.462, 9.98, 13.9], [6.909, 10.47, 13.786], [5.335, 5.395, 20.766], [5.5, 7.888, 21.131], [2.342, 6.751, 14.652], [7.857, 7.499, 14.069], [0.429, 5.517, 17.04]]}, "run_times": ["melt and quench of 2 cells with the learned potential PET-MAD, 64 runs (171 atoms): 2,550 to 6,141 s each on 4 vCPUs (AMD EPYC, Intel Xeon).", "r²SCAN relaxation, 126 runs (171 atoms): 370 to 3,231 s each on 16 vCPUs (AMD EPYC, Intel Xeon).", "HSE06 single point, 4 runs (171 atoms): 713 to 1,000 s each on 16 vCPUs (AMD EPYC)."]}